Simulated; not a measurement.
{"formula": "Nb6PdPt", "space_group": "I4/mmm", "property": "optical response and colour of a metal", "method": {"name": "r²SCAN", "program": "dft", "known_error": "In our tests on 21 metals, its reflectance near 633 nm missed the measured one by 4 percentage points in the median, but by 19 to 28 in copper, TiN and AuAl₂, and in an earlier test by 38 in VN."}, "notes": ["The spectrum is that of independent particles, without local fields or spin–orbit coupling. The free electrons' damping isn't calculated, but taken as 0.1 eV. The transitions between bands are smeared by 0.1 eV, and their lifetimes, which would smooth peaks and dips, are left out.", "A reflectance is a flat surface's at normal incidence, and the colour is that of its mirror reflection in daylight. They and ε are means over polarisations. The film is free-standing and has that mean ε, and the sunlight is AM1.5G. The sphere is far smaller than the wavelength, and a value for a range is a mean over photon energy.", "The lowest plasmon is taken as the first energy at which ε₁ rises through zero with an ε₂ under 2, or under 5 if that zero is sharp. The strongest peak of energy loss can lie far higher. Over 8 eV ε₁ often grazes zero, so the plasmon can be many eV wide, and another zero could have counted. Its energy hasn't been tested against measurement."], "structure": {"cell": {"a": 4.693, "c": 12.561}, "sites": [["Nb", "4e", 0, 0, 0.25], ["Nb", "8g", 0, 0.5, 0.1269], ["Pd", "2a", 0, 0, 0], ["Pt", "2b", 0, 0, 0.5]], "relaxed_in": "r²SCAN", "starting_structure": "a calculated one from the Alexandria database"}, "values": {"unscreened_plasma_energy_of_free_electrons_eV": 4.39, "least_unscreened_plasma_energy_over_polarisations_eV": 4.23, "polarisation_of_plasmon_and_onset": "none, as they are those of the mean ε", "lowest_plasmon_eV": 11.66, "interband_onset_eV": null, "reflectance_percent": {"450 nm": 59, "550 nm": 67, "633 nm": 66, "650 nm": 66}, "permittivity_at_633_nm": {"ε1": -7.3, "ε2": 34}, "interband_ε2": {"0.5 eV": 102, "0.75 eV": 64, "1 eV": 59, "1.25 eV": 48, "1.5 eV": 47, "2 eV": 33, "3 eV": 15, "5 eV": 14}, "plasmonic_quality_−ε1/ε2_at_633_nm": 0.22, "colour_CIELAB": {"L*": 85, "a*": -3, "b*": 6, "C*": 6}, "sunlight_absorbed_by_an_opaque_piece_percent": 33, "daylight_through_a_10_nm_film_percent": 14, "width_of_hyperbolic_range_eV": 0.0, "absorption_of_a_small_sphere_in_water_um2_per_um3": {"400 to 700 nm": 12, "700 to 1350 nm": 3.0}, "mean_interband_ε2_from_800_to_2500_nm": 60}, "ground_state": {"method": "r²SCAN", "program": "dft", "energy_above_hull_meV_per_atom": 106, "magnetic_order": "none"}, "notes_on_the_results": {"notes": ["The free electrons' plasma energy is 4.39 eV (4.5 across c and 4.2 along c). The mean ε₁ first rises through zero at 3.53 eV, but with an ε₂ of 15 that is too damped to count as a plasmon. The lowest zero that is sharp, or has little loss, is the plasmon at 11.66 eV.", "Up to 8 eV, the mean ε₂ of the transitions between bands has a local peak of 19 at 3.9 eV. It is already over 1 at 0.3 eV, the lowest energy that is looked at, so no onset is given. A clear window, in which it stays under 1 just above the plasmon, is looked for only where the plasmon lies under 5 eV.", "At 633 nm, depending on the polarisation, it reflects 65% across c and 69% along c, a contrast of 4 points.", "The absorption of a small sphere of it in water has no strong, clear peak between 0.5 and 5 eV, but rises to 37 μm² per μm³ by 5 eV. The sphere's plasmon needs ε₁ near −3.5 and a small ε₂.", "From 3.72 eV to 4.00 eV, ε₁ is negative for one polarisation and positive for another, and that is the widest of several such stretches. But to count as hyperbolic it has to be larger in size than ε₂ in both, and no such range is 0.05 eV wide. Within that stretch it comes nearest at 3.88 eV, where ε is −2.2 + 19i across c and 2.1 + 18i along c.", "The remaining notes are on the crystal's structure and ground state.", "Another structure of this formula, one from the Materials Project in space group Pm-3, lies 82 meV per atom below the crystal."]}, "run_times": {"this_property": ["r²SCAN single point with independent-particle optics (8 atoms, 512 k-points, 141 bands, k·p interpolation between the k-points): 3.5 min on 4 vCPUs (Intel Xeon)."]}}